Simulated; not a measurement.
{"title": "Selective deposition: WF₆ [tungsten hexafluoride] on a layer of the inhibitor AcOH [acetic acid] on bare W(110)", "layer": {"each_molecule_binds_by": "AcOH → C₂H₃O₂* + ½ H₂", "molecules_in_the_full_cell": 11, "molecules_per_nm2": 7.4, "note": "The layer is taken as given here, whether or not it would form and last at a process's temperature."}, "notation": "A star marks what is bound to the surface, and an inhibitor's group is written as its formula in square brackets.", "series": [{"series": "Selective deposition: WF₆ [tungsten hexafluoride] on a layer of AcOH [acetic acid] on each surface", "what_changes": "the surface"}, {"series": "Selective deposition: each precursor on a layer of AcOH [acetic acid] on bare W(110)", "what_changes": "the precursor"}, {"series": "Selective deposition: WF₆ [tungsten hexafluoride] on a layer of each inhibitor on bare W(110)", "what_changes": "the inhibitor"}], "method": {"slab": "The slab was cut from the bulk crystal, with 4 atomic layers. The lowest 2 are held at the bulk's places. Its pattern was then repeated in a wider cell. Learned potentials proposed the layer's packing. For this record DFT relaxed all but the 42 held atoms of the slab's 161 (W₈₄C₂₂H₃₃O₂₂), in a periodic cell of 12.94 by 12.94 Å at 118° (1.48 nm²) that is 27.5 Å high. Those atoms and that height are the full layer's.", "dft": "Plane-wave PAW DFT, with a cutoff of 570 eV (around which the plane waves fade out), a 2×2 mesh of k-points shifted from Γ by 0.5 and 0.5 of a step, Gaussian smearing of 0.2 eV and a dipole correction. Each gas is one molecule in a box, at the same cutoff. Structures were converged on r²SCAN+rVV10's own forces, to 0.05 eV/Å, or at worst 0.1, unless a doubt says otherwise, by our optimiser, in which a learned potential only chooses the next point. Each energy is then a single point with a search for lower electronic states, magnetic ones included. The values in optB88-vdW and rev-vdW-DF2 are such single points on r²SCAN+rVV10's structures, and not those methods' own minima or saddles.", "search": "The structures were proposed by the potential PET-MAD (PET-MAD-S 1.6, learned from r²SCAN without spin), with D3(BJ) added. For binding, the whole precursor was dropped on the layer from up to 32 starts, and the lowest were briefly annealed with the layer. A reaction's own start counts as bound too, unless the potential's way in to it has a hump that would hinder it. A lower start behind such a hump is noted, or listed as a reaction if it binds by over 1.8 eV. Each search's energies count from the lowest, in DFT, of a few forms of the layer alone, among them any lower one that it had itself made. These reactions were searched, unless a note says otherwise: the sort that is fastest on the clean face and up to two others, at the roomiest places that the layer leaves, and the likeliest of a few sorts of attack on the inhibitor. For each, the precursor was lowered into the layer from up to 32 starts, held with its bonds half made, and annealed. The lowest structures were climbed to saddles, or scanned along those bonds. Where the top was low, the precursor was also drawn back out by stages, to look for a higher point on its way in. DFT then converged the best path's top and its products, but didn't follow the path between them. A saddle has a negative curvature in DFT along the reacting bonds, and may have soft unstable motions besides. Where none was reached, the top is a structure that springs held, without the springs' energy, which can lie above or below the true saddle. Where the way in has a top too, the values are for the one whose free energy at 500 K is estimated to be higher, and each rate takes whichever is higher by its own method and temperature. A second learned potential also annealed some of the best structures, and its structure is used where DFT found that clearly lower. A lower pose or path, or another reaction altogether, may exist.", "warnings": "The optimiser's points go through the program's interface for dynamics, which can warn of a trajectory's energy whenever the search jumps to an unrelated structure. A real change of electronic state at a given structure shows against its single point, and is then listed as a doubt.", "states": "All of these are r²SCAN+rVV10's, unless a key names another method. An atom's number is its place in the cell, and a bonded neighbour is any atom within about 1.3 times the sum of the covalent radii, which at a saddle can be a mere contact. Energies count from the surface before the step, with any arriving gas far away. Atoms' moments are Hirshfeld's. The dipole is the whole cell's, and is positive where its positive end is on top. The room above a site is the mean distance to the inhibitors' nearest heavy atom from points 1.5, 3 and 4.5 Å above it, each counted up to 6 Å. Positions are those of the precursor and the atoms that hold it, with the vacuum along +z.", "rates": "Rates are by transition-state theory, from each named method's energies on r²SCAN+rVV10's structures, with a value for each temperature. The spread is the range of the methods' logarithms. rev-vdW-DF2 and optB88-vdW are close kin, so their agreement shows little. Gases are ideal, with their translation, rigid rotation, symmetry number and spin. Vibrations from the clean face are r²SCAN+rVV10's harmonic ones for the same sort of state without the inhibitor, so they leave out any entropy that crowding takes. Estimated vibrations come from a rule of ours, which turns a gas's rigid motions into soft vibrations and is fitted to calculated ones, so their prefactors are only typical ones. On 919 calculated states, most of them outside that fit, it misses the free energy's thermal part by 12% on average (about 13-fold in a rate at 280 °C), and by far more with bulky ligands, so it's shifted to match a like calculated state where there is one. Every site is taken to cover 0.2 nm², to match the calculated one, to ignore its neighbours and to trap each molecule that strikes it while it's empty. Desorption follows from that by detailed balance. “At once” marks a constant over kT/h, about 10¹³ s⁻¹, where this theory fails and no spread is given. A reaction's rate is how fast an unreacted site is converted for good, if that were its only reaction. A product can fall back until its by-product leaves, or until a further step uses it up, which is assumed to take a second. Only the time that a site spends unreacted is counted, so a rate can exceed that step's. The rate includes the wait for a molecule, so it can't exceed the collisions, and methods that all reach that limit may still differ on the barrier. Tunnelling, other conformers and a weakly bound molecule's free gliding are left out, so the spread isn't the whole error. These are single steps on an ideal face, and not rates of growth."}, "known_errors": ["This method's transition states missed our check against measurements: r²SCAN+rVV10 put 18 of 19, mostly of small molecules on silicon and metals, lower against the gas than experiments do, and was off by 0.38 eV on average (76% of their mean size, or 3.7 decades in a rate at 250 °C), and rev-vdW-DF2 by 0.30 eV (59%). A second check judged r²SCAN+rVV10's mean errors by pass marks that we fixed beforehand. Its measurements are mostly of small molecules, and its desorptions mostly of weakly bound ones, near 200 K. The 55 free-energy barriers to desorption from metals were 22% off, mostly too high, which passes, but is no better than guessing one value for all (rev-vdW-DF2 was 30% off, mostly too low, and misses). Without Au and Ag r²SCAN+rVV10's error is 32%, which would miss. The 31 on bare oxides and graphite were 18% off, which passes (rev-vdW-DF2 was 29% off, and misses). The 20 prefactors of desorption were 1.5 decades off, mostly too high, which only just passes, but is no better than guessing one value for all. The 16 free-energy barriers to a first reaction on metals were 26% off, mostly too low, which misses (rev-vdW-DF2 was 26% off, mostly too low, and misses). The 14 free-energy barriers to a layer's decomposition on metals were 51% off, mostly too high, which misses, and is no better than guessing one value for all (rev-vdW-DF2 was 50% off, and misses). The worst was four times too high, in a perfect layer that left its fragments no free site, and 3 more layers gave no value. The 10 chances that a precursor reacts at a collision were 4.2 decades off, too high in 8, which misses, and is no better than guessing one value for all (rev-vdW-DF2 was 4.0 decades off, too high in 8, and misses). About half of those references are our estimates from the dose that saturates a face, whereas the calculation is for its best site. The 12 chances that H₂ or CH₄ reacts at a collision with a metal were 1.6 decades off, too high in 12, which passes (rev-vdW-DF2 was 1.0 decades off, too high in 10, and passes). The 43 full layers' densities were 27% off, which misses. On metals the outcome was right for 42 of 43 molecules that react on heating, and 18 of 27 that leave whole, which misses. Another 5 of its slowest cases hadn't ended. No rate was checked for a precursor of Mo, Ru or Hf, on a native oxide, or for any precursor on a layer.", "The layer is one packing in a small periodic cell, on an ideal slab, and a missing molecule repeats in every cell. A real layer has a range of gaps, and boundaries and dirt, and can spread aside to make room. A co-reactant can also change it, as by hydrolysing a silane's remaining ligands. So these numbers don't say whether a real film grows. No barrier in a layer has been checked against a measurement.", "Forty cases on layers were searched again, from another seed and with twice the effort. In r²SCAN+rVV10, 76 bound states moved by 0.06 eV on average (5% of the binding), and three were lower by 0.2 to 0.9 eV. 126 reactions' tops moved by 0.15 eV (13% of their mean distance from the gas's level): 12 were lower by 0.2 to 1.3 eV, and 14 higher by 0.2 to 1.0. So the fastest rate at 250 °C moved over a hundredfold on 17 of 75 faces. Both searches share their potentials and their rules for sites, and can miss the same path.", "Outside the rates, energies are electronic ones, extrapolated to no smearing, with no zero-point, thermal or entropy terms and no spin–orbit coupling. They hold for this slab and coverage, and the slab's size wasn't varied for this case.", "These are calculated steps on ideal slabs, and no forecast of whether or where a film grows, even where the methods agree. A rule that we built on such steps called 22 of 50 published cases of selective deposition rightly (44%), where always saying “no selectivity” gets 25."], "on_the_full_layer": {"the_layer_alone": {"room_above_the_roomiest_site_Å": 1.1, "work_function_eV": 2.82, "dipole_e_Å": 1.8}, "binding": {"doubts": ["Some of these results are doubtful; see the notes after them."], "value": {"quantity": "adsorption energy of the whole precursor, which is negative where it binds", "eV": {"r²SCAN+rVV10": -0.99, "optB88-vdW": -1.04, "rev-vdW-DF2": -0.88}, "agreement": "The slab's 3 methods with dispersion agree on the sign, and span 0.16 eV, or 16% of r²SCAN+rVV10's value."}, "held_by": "the charge that it has traded with the surface, with no bond or hydrogen bond, going by distances", "shortest_distances_Å": {"its F to an inhibitor's H": 2.25}, "height_of_its_W_above_the_undisturbed_layer's_highest_heavy_atom_Å": 3.4, "bader_charge_of_the_bound_molecule_e": -0.58, "notes_on_the_results": {"doubts": ["The bound precursor is partly or wholly an ion, with no bond to the face or the layer. Such ions repel, so this binding holds only for about one to a cell, and doesn't show that they would fill the sites. No hybrid checked that transfer of charge, which semilocal functionals tend to overstate."]}}, "reactions": [{"sort": "scission of its W–F bond", "equation": "WF₆ → WF₅* + F*"}, {"sort": "an attack at the O that anchors the inhibitor, with a ligand going to the face's W", "equation": "[C₂H₃O₂]* + WF₆ → F* + [C₂H₃O₂]WF₅*"}], "not_searched": ["The clean face's reaction WF₆ → WF₅* + F* wasn't searched here."], "rates": {"celsius": [250, 400, 550], "gas_pressure_Pa": 10, "log10_collisions_with_a_site_per_second": [4.1, 4.1, 4.0], "the_whole_molecule": {"vibrations": "estimated", "entropy_of_adsorption_J_per_mol_K_at_400_C_and_1_bar": -146, "desorption": {"log10_prefactor_per_second_at_400_C": 15.5, "arrhenius_activation_energy_eV_at_400_C": {"r²SCAN+rVV10": 0.85, "rev-vdW-DF2": 0.73, "optB88-vdW": 0.89}, "log10_rate_constant_per_second": {"r²SCAN+rVV10": [7.3, 9.1, 10.3], "rev-vdW-DF2": [8.4, 10.0, 11.0], "optB88-vdW": [6.9, 8.8, 10.0], "spread": [1.5, 1.2, 1.0]}}, "log10_share_of_sites_taken_if_it_did_not_react": {"r²SCAN+rVV10": [-3.1, -5.1, -6.2], "rev-vdW-DF2": [-4.2, -5.9, -6.9], "optB88-vdW": [-2.7, -4.8, -6.0], "spread": [1.5, 1.1, 0.9]}}, "reactions": [{"equation": "WF₆ → WF₅* + F*"}, {"equation": "[C₂H₃O₂]* + WF₆ → F* + [C₂H₃O₂]WF₅*, where the inhibitor's group is in square brackets", "note": "By r²SCAN+rVV10 at 550 °C its product mostly falls back, so its rate rests on the assumed further step, and would be higher if that is quicker.", "vibrations": "estimated", "over_its_transition_state_from_the_bound_molecule": {"log10_prefactor_per_second_at_400_C": 11.0, "log10_rate_constant_per_second": {"r²SCAN+rVV10": [-18.0, -11.6, -7.4], "rev-vdW-DF2": [-22.3, -14.9, -10.2], "optB88-vdW": [-21.2, -14.1, -9.5], "spread": [4.3, 3.3, 2.8]}}, "log10_rate_per_site_per_second_if_it_were_the_only_reaction": {"r²SCAN+rVV10": [-21.2, -16.6, -14.3], "rev-vdW-DF2": [-26.6, -20.8, -17.2], "optB88-vdW": [-24.0, -18.8, -15.6], "spread": [5.4, 4.2, 2.9]}}]}}, "on_the_layer_with_one_molecule_missing": {"the_layer_alone": {"room_above_the_roomiest_site_Å": 2.4, "work_function_eV": 2.43, "dipole_e_Å": 2.13}, "binding": {"doubts": ["Some of these results are doubtful; see the notes after them."], "value": {"quantity": "adsorption energy of the whole precursor, which is negative where it binds", "eV": {"r²SCAN+rVV10": -1.12, "optB88-vdW": -1.14, "rev-vdW-DF2": -0.99}, "agreement": "The slab's 3 methods with dispersion agree on the sign, and span 0.15 eV, or 13% of r²SCAN+rVV10's value."}, "held_by": "the charge that it has traded with the surface, with no bond or hydrogen bond, going by distances", "shortest_distances_Å": {"its F to an inhibitor's H": 2.29}, "height_of_its_W_above_the_undisturbed_layer's_highest_heavy_atom_Å": 3.3, "bader_charge_of_the_bound_molecule_e": -0.62, "notes_on_the_results": {"doubts": ["The bound precursor is partly or wholly an ion, with no bond to the face or the layer. Such ions repel, so this binding holds only for about one to a cell, and doesn't show that they would fill the sites. No hybrid checked that transfer of charge, which semilocal functionals tend to overstate."]}}, "reactions": [{"sort": "scission of its W–F bond", "equation": "WF₆ → WF₅* + F*"}, {"sort": "an attack at the O that anchors the inhibitor, with a ligand going to the face's W", "equation": "[C₂H₃O₂]* + WF₆ → F* + [C₂H₃O₂]WF₅*", "outcome": "DFT converged a saddle.", "doubts": ["Its way in between the inhibitors wasn't followed all the way from the gas, and may have a higher point.", "Some of these results are doubtful; see the notes after them."], "values": [{"quantity": "energy of the saddle, from the layer and the gas apart", "eV": {"r²SCAN+rVV10": 1.55, "optB88-vdW": 1.77, "rev-vdW-DF2": 2.06}, "agreement": "The slab's 3 methods with dispersion agree on the sign, and span 0.51 eV, or 33% of r²SCAN+rVV10's value."}, {"quantity": "barrier, from the bound precursor to the saddle", "eV": {"r²SCAN+rVV10": 2.66, "optB88-vdW": 2.91, "rev-vdW-DF2": 3.05}, "agreement": "The slab's 3 methods with dispersion span 0.39 eV, or 15% of r²SCAN+rVV10's value."}, {"quantity": "reaction energy with all the products on the surface, from the layer and the gas apart", "eV": {"r²SCAN+rVV10": -0.14, "optB88-vdW": 0.02, "rev-vdW-DF2": 0.26}, "agreement": "The slab's 3 methods with dispersion disagree on the sign, and span 0.40 eV, or 286% of r²SCAN+rVV10's value."}], "states": [{"state": "the reaction's top", "energy_eV": 1.55, "lengths_Å": {"W155–O101": 2.03, "W155–F156": 2.03, "F156–W65": 2.49, "O101–W65": 4.24}, "height_of_its_W_above_the_undisturbed_layer's_highest_heavy_atom_Å": 0.3, "bonded_neighbours_Å": {"W65": "F156 2.49, 10 W at 2.68 to 3.21", "O101": "C100 1.29, W155 2.03", "W155": "F158 1.86, F160 1.88, F161 1.88, F159 1.89, F157 1.90, F156 2.03, O101 2.03", "F156": "W155 2.03, W65 2.49"}, "bader_charges_e": {"W65": 0.21, "O101": -1.2, "W155": 3.31, "F156": -0.72}, "moments_muB": {"cell": 0.37, "W65": 0.0, "O101": 0.01, "W155": 0.29, "F156": 0.01}, "work_function_eV": 3.92, "dipole_e_Å": 0.91}, {"state": "the products on the surface", "energy_eV": -0.14, "lengths_Å": {"W155–O101": 2.08, "W155–F156": 4.7, "F156–W65": 1.91, "O101–W65": 4.6}, "height_of_its_W_above_the_undisturbed_layer's_highest_heavy_atom_Å": 2.1, "bonded_neighbours_Å": {"W65": "F156 1.91, 10 W at 2.73 to 3.18", "O101": "C100 1.29, W155 2.08", "W155": "F158 1.87, F161 1.87, F157 1.88, F160 1.90, F159 1.90, O101 2.08", "F156": "W65 1.91"}, "bader_charges_e": {"W65": 0.53, "O101": -1.23, "W155": 3.08, "F156": -0.67}, "moments_muB": {"cell": 0.98, "W65": 0.0, "O101": 0.03, "W155": 0.75, "F156": 0.0}, "work_function_eV": 4.49, "dipole_e_Å": 0.44}], "notes_on_the_results": {"doubts": ["Its saddle wasn't followed down to the reactants and the products."]}}], "not_searched": ["The clean face's reaction WF₆ → WF₅* + F* wasn't searched here."], "rates": {"celsius": [250, 400, 550], "gas_pressure_Pa": 10, "log10_collisions_with_a_site_per_second": [4.1, 4.1, 4.0], "the_whole_molecule": {"vibrations": "estimated", "entropy_of_adsorption_J_per_mol_K_at_400_C_and_1_bar": -146, "desorption": {"log10_prefactor_per_second_at_400_C": 15.5, "arrhenius_activation_energy_eV_at_400_C": {"r²SCAN+rVV10": 0.97, "rev-vdW-DF2": 0.85, "optB88-vdW": 0.99}, "log10_rate_constant_per_second": {"r²SCAN+rVV10": [6.1, 8.2, 9.5], "rev-vdW-DF2": [7.3, 9.1, 10.3], "optB88-vdW": [5.9, 8.0, 9.4], "spread": [1.4, 1.1, 0.9]}}, "log10_share_of_sites_taken_if_it_did_not_react": {"r²SCAN+rVV10": [-2.0, -4.1, -5.5], "rev-vdW-DF2": [-3.2, -5.1, -6.3], "optB88-vdW": [-1.7, -4.0, -5.3], "spread": [1.5, 1.1, 1.0]}}, "reactions": [{"equation": "WF₆ → WF₅* + F*"}, {"equation": "[C₂H₃O₂]* + WF₆ → F* + [C₂H₃O₂]WF₅*, where the inhibitor's group is in square brackets", "note": "By r²SCAN+rVV10 at 550 °C its product mostly falls back, so its rate rests on the assumed further step, and would be higher if that is quicker.", "vibrations": "estimated", "over_its_transition_state_from_the_bound_molecule": {"log10_prefactor_per_second_at_400_C": 11.0, "arrhenius_activation_energy_eV_at_400_C": {"r²SCAN+rVV10": 2.65, "rev-vdW-DF2": 3.04, "optB88-vdW": 2.89}, "log10_rate_constant_per_second": {"r²SCAN+rVV10": [-14.5, -8.8, -5.2], "rev-vdW-DF2": [-18.2, -11.7, -7.6], "optB88-vdW": [-16.8, -10.6, -6.7], "spread": [3.7, 2.9, 2.4]}}, "log10_reverse_rate_constant_per_second": {"r²SCAN+rVV10": [-4.2, -0.6, 1.7], "rev-vdW-DF2": [-5.3, -1.5, 1.0], "optB88-vdW": [-4.9, -1.1, 1.3], "spread": [1.1, 0.9, 0.7]}, "log10_rate_of_first_reaching_its_product_per_site_per_second": {"r²SCAN+rVV10": [-16.4, -12.9, -10.7], "rev-vdW-DF2": [-21.4, -16.8, -13.8], "optB88-vdW": [-18.6, -14.6, -12.0], "spread": [5.0, 3.9, 3.1]}, "log10_rate_per_site_per_second_if_it_were_the_only_reaction": {"r²SCAN+rVV10": [-16.4, -13.0, -12.4], "rev-vdW-DF2": [-21.4, -16.8, -14.9], "optB88-vdW": [-18.6, -14.6, -13.4], "spread": [5.0, 3.8, 2.5]}}]}}, "run_times": ["annealing of the layer with the learned potential PET-MAD and D3(BJ), 2 runs (154 to 161 atoms): 414 to 1,145 s each on 16 vCPUs (AMD EPYC).", "search for the precursor's poses on the layer with the learned potential PET-MAD and D3(BJ), 2 runs (161 to 168 atoms): 837 to 899 s each on 16 vCPUs (AMD EPYC).", "search for the precursor's reaction in the layer with the learned potential PET-MAD and D3(BJ), 4 runs (161 to 168 atoms): 2,898 to 3,827 s each on 16 vCPUs (AMD EPYC, Intel Xeon).", "r²SCAN+rVV10 relaxation of a molecule in the DFT code, with the learned potential PET-MAD choosing the steps (7 atoms): 23 s on 8 vCPUs (AMD EPYC).", "r²SCAN+rVV10 single point of a molecule in the DFT code, with a search for lower electronic states (7 atoms): 30 s on 8 vCPUs (AMD EPYC).", "r²SCAN+rVV10 relaxation, with the learned potential PET-MAD choosing the steps, 13 runs (154 to 168 atoms): 75 to 3,477 s each on 16 vCPUs (AMD EPYC, Intel Xeon).", "anneals by molecular dynamics, and relaxations with a learned potential, and not DFT, 10 runs (161 to 168 atoms): 133 to 235 s each on one shared H100.", "r²SCAN+rVV10 single point, with a search for lower electronic states, 12 runs (154 to 168 atoms): 1,079 to 7,279 s each on 16 vCPUs (AMD EPYC, Intel Xeon).", "r²SCAN+rVV10 relaxation, with the learned potential PET-MAD choosing the steps, 6 runs (161 to 168 atoms): 846 to 2,583 s each on 32 vCPUs (AMD EPYC, Intel Xeon).", "r²SCAN+rVV10 single point, with a search for lower electronic states, 10 runs (161 to 168 atoms): 492 to 3,531 s each on 32 vCPUs (AMD EPYC, Intel Xeon).", "r²SCAN+rVV10 search for a saddle in the DFT code, with the learned potential PET-MAD choosing the steps, 7 runs (161 to 168 atoms): 400 to 3,764 s each on 16 vCPUs (AMD EPYC, Intel Xeon).", "r²SCAN+rVV10 search for a saddle in the DFT code, with the learned potential PET-MAD choosing the steps, 3 runs (161 to 168 atoms): 1,320 to 6,221 s each on 32 vCPUs (AMD EPYC, Intel Xeon).", "r²SCAN+rVV10 held relaxation, with the learned potential PET-MAD choosing the steps (168 atoms): 333 s on 16 vCPUs (AMD EPYC).", "rev-vdW-DF2 single point, with a search for lower electronic states, 4 runs (154 to 168 atoms): 780 to 3,017 s each on 16 vCPUs (AMD EPYC, Intel Xeon).", "optB88-vdW single point, with a search for lower electronic states, 4 runs (154 to 168 atoms): 700 to 4,377 s each on 16 vCPUs (AMD EPYC, Intel Xeon).", "rev-vdW-DF2 single point of a molecule in the DFT code, with a search for lower electronic states (7 atoms): 32 s on 8 vCPUs (Intel Xeon).", "optB88-vdW single point of a molecule in the DFT code, with a search for lower electronic states (7 atoms): 31 s on 8 vCPUs (Intel Xeon).", "rev-vdW-DF2 single point, with a search for lower electronic states, 9 runs (161 to 168 atoms): 259 to 899 s each on 32 vCPUs (AMD EPYC, Intel Xeon).", "optB88-vdW single point, with a search for lower electronic states, 9 runs (161 to 168 atoms): 303 to 1,565 s each on 32 vCPUs (AMD EPYC, Intel Xeon).", "a run of the DFT code that needed more memory (161 atoms): 1,163 s on 16 vCPUs (Intel Xeon)."]}